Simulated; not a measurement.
{"formula": "MgO", "space_group": "Fm-3m", "property": "point defect", "of": {"defect": "Li on Mg's site"}, "method": {"name": "r²SCAN supercell at one k-point, searched from several starting structures in PBEsol, corrected for its size, and set against HSE06's band edges, with the energies of the states that are stable or nearly so from a larger supercell of 160 atoms", "program": "VASP 6.6.1, with our DFT code for the band edges and the permittivity, and pydefect 0.10.1 for the correction", "known_error": "Twenty-four acceptors' levels were 0.26 eV from measured ones on average, and mostly too deep, and localised holes were up to 0.8 eV too deep; formation energies were 0.5 eV off for Schottky and Frenkel pairs, nearly all in halides, and a like calculation of neutral oxygen vacancies was 0.8 eV off; those tests had no larger supercell, with which 21 acceptors' error fell from 0.22 to 0.16 eV."}, "notes": ["Charges from +1 to −1 were calculated, in a supercell of 78 atoms whose images lie 9.9 Å apart. There, at one mean-value k-point, away from Γ, VASP relaxed seven defect structures with PBEsol, and then, with r²SCAN, the best at each charge that the defect held. A relaxation stops, often at its first step in the second functional, once it is predicted to gain under 4 meV more in the first or 8 meV in the second, and that gain is counted. One that runs out of steps may have up to 50 meV left. The size correction (after Kumagai and Oba) uses a static permittivity of 9.8.", "The remaining notes are on the crystal's structure and ground state.", "The gap in r²SCAN is typically 20 to 30% too narrow, by our tests."], "caution": "Some of these results are doubtful; see the notes after them.", "structure": {"cell": {"a": 4.204}, "sites": [["Mg", "4a", 0, 0, 0], ["O", "4b", 0.5, 0.5, 0.5]], "relaxed_in": "r²SCAN", "starting_structure": "a measured one from the Crystallography Open Database"}, "values": {"host_band_gap_eV": 6.54, "stable_charges": [0, -1], "further_charges_may_be_stable": true, "transition_levels": [{"charges": "0/-1", "above_valence_band_eV": 1.22, "below_conduction_band_eV": 5.33, "kind": "hole localised at the defect"}], "formation_energy_with_fermi_level_at_valence_band_top_eV": {"0": 1.28, "-1": 2.49}, "formation_energy_with_fermi_level_in_mid_gap_eV": -0.78, "growth_for_these_energies": {"favours_the_defect": "most", "chemical_potentials_from_elements_at_0_K_eV": {"Li": -2.42, "Mg": -4.85}, "in_equilibrium_with": ["O₂ gas at 1000 K and 1 bar", "solid Li₂O from the Materials Project"]}, "unpaired_electrons": {"0": 1, "-1": 0}, "capture_of_a_carrier": {"charge_before": 0, "captures": "electron", "zero_phonon_line_eV": 5.33, "relaxation_energy_eV": 1.17, "mean_phonon_energy_meV": 70, "huang_rhys_factor": 16.9, "classical_barrier_to_nonradiative_capture_eV": 3.67, "emission_peak_if_radiative_eV": 4.15, "emission_width_at_300_K_eV": 0.72}}, "measured": ["Measured on MgO (Fm-3m): defect level above the valence band 0.6 eV (for Li, acceptor on Mg site, hole release energy).", "Measured on MgO (Fm-3m): defect level above the valence band 0.69 eV (single crystal, for Li, acceptor, Li on Mg site, [Li]0 to [Li]- + hole, thermal activation energy of relaxation, thermally stimulated depolarization)."], "ground_state": {"method": "r²SCAN", "program": "our DFT code", "energy_above_hull_meV_per_atom": 0, "magnetic_order": "none"}, "notes_on_the_results": {"notes": ["Aligned by the mean electrostatic potential, HSE06's valence-band top lies 0.84 eV below r²SCAN's, and its conduction-band bottom 0.04 eV above r²SCAN's, whose gap is 5.66 eV with the supercell's settings. Unless it is said below, a deep level stays put while those edges move, so its depth changes by that edge's shift.", "With r²SCAN, VASP also relaxed the states that are stable or nearly so in a larger supercell, of 160 atoms whose images lie 12.6 Å apart, and corrected them likewise. That changed their energies by +0.03 eV at 0 with the hole trapped and −0.02 eV at −1. The results include those changes, while the structures, the relaxation that follows a capture and any other state's energy are the first cell's. Counting from the valence-band top, the first cell alone gave (0/−1) at 1.26 eV.", "At the level (0/−1) the hole is localised on a single O (one with 1 Li and 5 Mg neighbours). Its energy is taken from the orbital that it empties, in the distorted cell with that orbital filled, since r²SCAN would spread it out, and moves with the valence-band top from r²SCAN to HSE06. It isn't known whether the defect can turn positive, since no starting structure put a second hole into the first one's distortion.", "At a charge of −1, it has 6 O at 2.14 to 2.17 Å, where Mg had 6 O at 2.10 Å. At a charge of 0 the defect has the localised hole. 71% of its orbital is on one O. The O's 5 bonds to Mg, of 2.05 to 2.07 Å, lengthen by between 0.07 and 0.15 Å, and its bond to Li, of 2.15 Å, lengthens by 0.15 Å.", "At a charge of 0 the defect can capture an electron from the conduction-band bottom, which frees 5.33 eV. The atoms then move, by 1.2 amu^½ Å in mass-weighted distance, and give 1.17 eV to phonons, so the emission peaks at 4.15 eV. Of that relaxation, 0.47 eV is the correction for the cell's size, mostly for the ions' polarisation beyond it. The motion and its forces are only those within the cell. By the forces that set off that motion, the phonons' mean energy is 70 meV, and so the Huang–Rhys factor is 17. That makes the band 0.67 eV wide at half its height in the cold, and 0.72 eV at 300 K. The two states' parabolas cross 3.7 eV up, which is the classical barrier to capture without light. Any error in HSE06's gap passes into these energies. Stiff modes rule the phonons' mean energy, so the Huang–Rhys factor is a lower bound. In our tests in GaN, this method's emission peaks were 0.15 to 0.9 eV too low.", "By this method a hole also traps itself in the perfect crystal, by 0.33 eV, so no more than the rest of its depth binds it to the defect.", "With the Fermi level at the valence-band top, the formation energy is 2.56 eV at a charge of +1. By these runs that charge is never stable, and in a larger cell the defect may not keep it.", "O₂ is taken as no richer than at 1000 K and 1 bar, and all else is at 0 K. With the Fermi level less than 4.05 eV below the conduction-band bottom its energy is below zero, so it would form until it had pushed the Fermi level back.", "Only the nearest neighbours are listed, so longer bonds may be left out. HSE06 often makes so wide a gap too narrow, by a few tenths of an eV or, in the widest, by over 2 eV, so levels may lie further from one edge or both than is given, and one just inside the true gap may be missed. The edges' error also passes into the formation energies of charged states, and of those with a shallow or localised carrier.", "The remaining notes are on the crystal's structure and ground state.", "Learned potentials relaxed some other structures of this formula and put them higher, and DFT didn't calculate them, so one may still be lower."]}, "run_times": {"this_property": ["Our DFT code, r²SCAN single point (2 atoms, 8×8×8 k-mesh): 4 s on 4 vCPUs (Intel Xeon).", "Our DFT code, HSE06 single point (2 atoms, 7×7×7 k-mesh): 2 s on 16 vCPUs (Intel Xeon).", "Our DFT code, r²SCAN single point with band energies (2 atoms, 10×10×10 k-mesh, bands at 4 k-points): 6 s on 4 vCPUs (Intel Xeon).", "Our DFT code, r²SCAN DFPT Γ-point phonons, permittivity and Born charges with their ground state (2 atoms, 8×8×8 k-mesh, 8×8×8 k-mesh for the density and further k-points of its own for the field's response): 7 s on 4 vCPUs (Intel Xeon).", "pydefect, finite-size charge corrections, 12 runs: 2 to 3 s each on 4 vCPUs (AMD EPYC), summing to 27 s.", "Its runs, timed or not, include those on the perfect crystal, and any on an element, but not those behind its hull of competing phases."]}}